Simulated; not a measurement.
{"formula": "SrCN2", "space_group": "R-3m", "property": "relaxed structure and ground state", "method": {"name": "optB88-vdW", "program": "VASP 6.6.1", "in_general": "The crystal is relaxed with density functional theory in VASP, a plane-wave PAW code, using optB88-vdW, a nonlocal van der Waals functional, with spin. DFT starts from a learned potential's guess (PET-MAD or PET-OMat) where that lies near the starting structure, and from the starting structure too where the guess goes far. A few collinear magnetic orders are tried wherever a moment survives, and the relaxation keeps the starting symmetry unless such an order lowers it. All this is at 0 K, for perfectly ordered crystals, without zero-point energy, spin–orbit coupling or a Hubbard U. VASP gives the energies, forces and stresses, and our own optimiser moves the atoms and the cell, with the stress corrected for the finite cutoff."}, "structure": {"cell": {"a": 3.95, "c": 15.185}, "sites": [["Sr", "3a", 0, 0, 0], ["C", "3b", 0, 0, 0.5], ["N", "6c", 0, 0, 0.4186]], "relaxed_in": "optB88-vdW", "starting_structure": "a measured one from the Crystallography Open Database", "before_relaxation": {"space_group": "R-3m", "cell": {"a": 3.973, "c": 15.028}, "sites": [["Sr", "3a", 0, 0, 0], ["C", "3b", 0, 0, 0.5], ["N", "6c", 0, 0, 0.418]]}}, "values": {"volume_Å3_per_atom": 17.1, "density_g_per_cm3": 3.1, "formation_energy_eV_per_atom": -0.994, "band_gap_eV": 3.1, "least_direct_gap_eV": 4.05, "magnetic_order": "none"}, "measured": ["Measured at an unlisted temperature: a = 3.973 Å and c = 15.028 Å (Liao and Dronskowski, Acta Crystallographica E, 2004; COD 2204347). The relaxed volume is 0.1% smaller. In the measured cell, the relaxed fractional coordinates put every atom within 0.01 Å of its measured place."], "notes_on_the_results": {"notes": ["Relaxed SrCN₂: space group R-3m, 4 atoms in the primitive cell, 17.10 Å³ per atom, 3.10 g/cm³", "Neighbours: Sr has 6 N at 2.62 Å [SrN₆ octahedron, angles 82 to 98°]. C has 2 N at 1.24 Å (180° apart). N has 1 C at 1.24 Å and 3 Sr at 2.62 Å. The shortest Sr–Sr distance is 3.95 Å.", "Formation energy: −0.994 eV per atom, from fcc Sr (space group Fm-3m), graphite (space group P6_3/mmc) and N₂ molecules.", "Magnetism: no moments survive from a start with parallel spins.", "Band gap (optB88-vdW): 3.10 eV, indirect, from the zone-boundary point k = (0, 0, 1.5) to Γ. The least direct gap is 4.05 eV, at a point near k = (0.02, 0, 0.67). Here k is in the reciprocal axes of the conventional cell."]}, "run_times": {"this_calculation": ["VASP, optB88-vdW single point, 2 runs (4 atoms): 21 s (108 k-points, spin-polarised, light settings) and 26 s (320 k-points) on 16 vCPUs.", "The learned potential PET-OMat, finite-difference Hessian to precondition DFT's relaxation (4 atoms): 7 s on 4 vCPUs (Intel Xeon).", "VASP, optB88-vdW relaxation (4 atoms, 108 k-points, 3 steps): 36 s on 16 vCPUs (AMD EPYC).", "VASP, optB88-vdW single point with band energies, 2 runs (4 atoms, 196 k-points): 24 s (bands at 15 k-points) and 42 s (bands at 127 k-points) on 16 vCPUs (AMD EPYC).", "Together these used 40 vCPU-minutes."]}}